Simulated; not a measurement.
{"formula": "CuInW2O8", "space_group": "C2/c", "property": "point defect", "of": {"defect": "In on W's site"}, "method": {"name": "r²SCAN supercell at one k-point, searched from several starting structures in PBEsol, relaxed in VASP, given its energies by single points in our DFT code, corrected for its size, and set against HSE06's band edges", "program": "VASP 6.6.1 for the supercells' structures, with our DFT code for their energies, our DFT code for the band edges and the permittivity, and pydefect 0.10.1 for the correction", "known_error": "This sort of defect wasn't checked systematically, but donors' levels deeper than 0.1 eV were 0.4 eV from measured ones on average, and anion vacancies' 0.6 eV; formation energies were 0.5 eV off for Schottky and Frenkel pairs, nearly all in halides, and a like calculation of neutral oxygen vacancies was 0.8 eV off. All those tests but the oxygen vacancies' had VASP's energies for the supercells, and not our DFT code's. The cells weren't relaxed again in our DFT code, which would usually change the energies only slightly."}, "notes": ["Charges from −1 to −3 were calculated, in a supercell of 96 atoms whose images lie 9.9 Å apart. There, at one mean-value k-point, away from Γ, VASP relaxed nine defect structures with PBEsol, and then, with r²SCAN, the best at each charge that the defect held. A relaxation stops, often at its first step in the second functional, once it is predicted to gain under 4 meV more in the first or 8 meV in the second, and that gain is counted. One that runs out of steps may have up to 50 meV left. The size correction (after Kumagai and Oba) uses a static permittivity of 14 to 22 by axis.", "Only the nearest neighbours are listed, so longer bonds may be left out.", "The remaining notes are on the crystal's structure and ground state.", "r²SCAN puts Cu's and Ag's filled d levels too high, so such a compound's gap is typically 0.8 to 1.5 eV too narrow, and can close."], "caution": "Some of these results are doubtful; see the notes after them.", "structure": {"cell": {"a": 9.583, "b": 11.667, "c": 4.97, "beta": 91.46}, "sites": [["Cu", "4e", 0, 0.1554, 0.25], ["In", "4e", 0, 0.6619, 0.25], ["W", "8f", 0.2412, 0.0883, 0.7474], ["O", "8f", 0.1187, 0.1877, 0.5963], ["O", "8f", 0.1292, 0.3178, 0.1024], ["O", "8f", 0.1454, 0.4474, 0.5618], ["O", "8f", 0.1419, 0.0502, 0.0563]], "relaxed_in": "r²SCAN", "starting_structure": "a measured one from the Crystallography Open Database"}, "values": {"host_band_gap_eV": 1.68, "stable_charges": [-1, -2, -3], "further_charges_may_be_stable": true, "transition_levels": [{"charges": "-1/-2", "above_valence_band_eV": null, "below_conduction_band_eV": null}, {"charges": "-2/-3", "above_valence_band_eV": null, "below_conduction_band_eV": null}], "formation_energy_with_fermi_level_at_valence_band_top_eV": {"-1": null, "-2": null, "-3": 3.61}, "formation_energy_with_fermi_level_in_mid_gap_eV": null, "growth_for_these_energies": {"favours_the_defect": "most", "chemical_potentials_from_elements_at_0_K_eV": {"In": -2.61, "W": -5.21}, "in_equilibrium_with": ["solid CuO from the Materials Project", "solid WO₃ from the Materials Project", "solid In₂WO₆ (structure by analogy)"]}, "opposite_growth": {"chemical_potentials_from_elements_at_0_K_eV": {"In": -2.03, "W": -4.05}, "in_equilibrium_with": ["elemental Cu", "solid WO₃ from the Materials Project", "solid In₂WO₆ (structure by analogy)"], "adds_to_formation_energy_eV": 0.58}, "unpaired_electrons": {"-2": 1, "-3": 0}}, "ground_state": {"method": "r²SCAN", "program": "our DFT code", "energy_above_hull_meV_per_atom": 0, "magnetic_order": "none"}, "notes_on_the_results": {"notes": ["Aligned by the mean electrostatic potential, HSE06's valence-band top lies 0.67 eV below r²SCAN's, and its conduction-band bottom 0.21 eV above r²SCAN's, whose gap is 0.80 eV with the supercell's settings. These values leave out spin–orbit coupling, which hardly changes the ground state's gap. Unless it is said below, a deep level stays put while those edges move, so its depth changes by that edge's shift.", "The formation energies and levels are from single points in our DFT code with r²SCAN, at the same k-point, on the structures that VASP relaxed: the perfect cell's and the defect's at charges of −2 and −3, and also as the trapped hole distorts it. The elements' energies are our DFT code's too, as the chemical potentials are. The structures, the spins, the orbitals that decide which states count, the band masses and the relaxation that follows a capture are VASP's. So are r²SCAN's own gap and band edges above. Any other structure's energy is VASP's, plus the two codes' difference at the nearest of those charges.", "The level (−1/−2) isn't given: a further hole may well be held like the one before it, but this method can't show how deeply. It isn't known whether the defect can turn positive. It isn't clear whether one of its orbitals shifts with a band edge from r²SCAN to HSE06, which leaves its formation energy and its level (−2/−3) unsettled.", "At a charge of −3, it has 6 O at 2.02 to 2.32 Å, where W had 6 O at 1.80 to 2.17 Å. At a charge of −2, with one unpaired electron and 52% of the atoms' spin on two Cu, it has 6 O at 2.03 to 2.31 Å, where W had 6 O at 1.80 to 2.17 Å.", "At a charge of −3 the defect can capture a hole from the valence-band top, which frees 1.19 eV. Its luminescence isn't settled, since its level (−2/−3) turns on whether one of its orbitals moves with a band edge, which is in doubt, so these numbers are only for information. The atoms then move, by 0.6 amu^½ Å in mass-weighted distance, and give 0.13 eV to phonons, so the emission peaks at 1.06 eV. Of that relaxation, 0.06 eV is the correction for the cell's size, mostly for the ions' polarisation beyond it. The motion and its forces are only those within the cell. They relax too little within the cell for the phonons' energy to be told from noise, but by a classical estimate the band is 0.19 eV wide at half its height at 300 K. As it came, that energy is 56 meV, for a Huang–Rhys factor of 2.3, which is only for information. The two states' parabolas cross 2.2 eV up, which is the classical barrier to capture without light. Any error in HSE06's gap passes into these energies.", "These further numbers aren't settled. A state at a charge of −1 isn't counted, since some of the charge is in a band. If it is counted, then by r²SCAN's own states, at −1, −2 and −3, (−1/−2) lies 0.85 eV inside the valence band. A carrier in a wide orbital is counted from its band edge there, and moves with it from r²SCAN to HSE06. The energy of so spread a hole depends on the cell. At its one k-point, the perfect crystal's highest filled level lies 0.05 eV below the valence-band top.", "Whether a charge more positive than −1 is stable isn't known, since that turns on an energy that this method can't give.", "These numbers aren't settled, and are only for information. With the Fermi level at the valence-band top, the formation energy came out at 2.08 eV or less at a charge of 0, 2.17 eV or less at −1 and 2.42 eV at −2. A bound isn't a run's energy, but that of the next charge with a weakly bound carrier added. Counted from the valence-band top, the runs put the level (−2/−3) at 1.19 eV. In mid-gap the formation energy came out at 0.74 eV.", "O₂ is taken as no richer than at 1000 K and 1 bar, and all else is at 0 K. With the Fermi level less than 0.48 eV below the conduction-band bottom its energy is below zero, so it would form until it had pushed the Fermi level back."]}, "run_times": {"this_property": ["Our DFT code, r²SCAN single point (24 atoms, 36 k-points): 14 s on 4 vCPUs (AMD EPYC).", "Our DFT code, HSE06 single point with band energies (24 atoms, 54 k-points, bands at 4 k-points): 4.3 min on 16 vCPUs (AMD EPYC).", "Our DFT code, r²SCAN single point with band energies (24 atoms, 90 k-points, bands at 4 k-points): 10 s on 16 vCPUs (AMD EPYC).", "Our DFT code, r²SCAN DFPT Γ-point phonons, permittivity and Born charges with their ground state (24 atoms, 80 k-points, further k-points of its own for the field's response): 4.9 min on 16 vCPUs (AMD EPYC).", "pydefect, finite-size charge corrections, 20 runs: 2 to 5 s each on 4 vCPUs, summing to 52 s.", "Our DFT code, r²SCAN single point, 4 runs (96 atoms, 1 k-point): from 37 s to 2.7 min (spin-polarised, charged cell) on 4 vCPUs (Intel Xeon), summing to 6.5 min.", "Our DFT code, r²SCAN single point with band energies (24 atoms, 90 k-points, bands at 14 k-points): 28 s on 4 vCPUs (Intel Xeon).", "Its runs, timed or not, include those on the perfect crystal, and any on an element, but not those behind its hull of competing phases."]}}